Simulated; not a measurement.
{"formula": "V2NiPd3", "space_group": "Pmm2", "property": "orbital make-up of the electronic states", "method": {"name": "r²SCAN, with Löwdin's projections of the states", "program": "our DFT code", "known_error": "In our tests on 61 crystals, our DFT code and VASP agreed within 0.05 eV on a centre and 1 point on a share nine times in ten, but another choice of orbitals often changes a share by 10 to 60% of itself, and typically moves a centre by 0.1 eV, or by 0.3 for an early metal's d and 0.7 for a metal's p."}, "notes": ["Our DFT code projects the states on free atoms' orbitals, made orthogonal by Löwdin's method, and our own script averages over energy, so counts and shares are approximate.", "A shell's centre is the mean energy of the middle 80% of its filled states, over all its element's atoms, and its marks are the means around their 10% and 90% points. Its count includes its share of the bonds, so a formally empty shell has one too.", "Energies are from the Fermi level, and states are counted down to −12 eV, or −17 for V 3d. A shell may have gaps between its marks, so its centre is a mean and needn't be a level. Weight in a distant band can pull a mark far out, and the centre too.", "Densities of states are of both spins, and are converged to about 5%, except beside narrow peaks and in dips. Those at the Fermi level are averaged over about 0.1 eV, so beside a steep edge they take in its tail.", "The rest of the states lies in shells that aren't named, such as most elements' outer s, or in no orbital, as between the atoms. Most metals' empty p shells aren't projected on, so their neighbours' counts and shares take in part of that weight.", "The remaining notes are on the crystal's structure and ground state.", "r²SCAN can give a metal moments that are too large, or that the real one lacks, and can choose the wrong order."], "caution": "The crystal's structure or ground state is in some doubt; see the notes after the results.", "structure": {"cell": {"a": 2.703, "b": 3.718, "c": 8.153}, "sites": [["V", "1a", 0, 0, 0], ["V", "1d", 0.5, 0.5, 0.4809], ["Ni", "1a", 0, 0, 0.3261], ["Pd", "1a", 0, 0, 0.6449], ["Pd", "1d", 0.5, 0.5, 0.1691], ["Pd", "1d", 0.5, 0.5, 0.8325]], "relaxed_in": "r²SCAN", "starting_structure": "a calculated one from the Open Quantum Materials Database"}, "values": {"filled_shells": {"V 3d": {"electrons_per_atom": 3.8, "centre_eV": -1.86, "lower_mark_eV": -4.7, "upper_mark_eV": -0.3}, "Ni 3d": {"electrons_per_atom": 8.8, "centre_eV": -1.76, "lower_mark_eV": -3.7, "upper_mark_eV": -0.7}, "Pd 4d": {"electrons_per_atom": 9.2, "centre_eV": -3.59, "lower_mark_eV": -5.3, "upper_mark_eV": -1.5}}, "states_at_the_fermi_level_per_eV_per_atom": 0.62, "mean_states_per_eV_per_atom_in_ranges_from_the_fermi_level": {"−1.5 to 0 eV": 1.29, "−0.3 to 0 eV": 0.72, "0 to 0.3 eV": 0.72, "0 to 1.5 eV": 0.86}, "shares_at_the_fermi_level_percent": {"V 3d": 51, "Pd 4d": 19, "Ni 3d": 15, "the rest": 14}, "states_at_the_fermi_level_per_eV_per_atom_of_its_element": {"V 3d": 0.95, "Ni 3d": 0.57, "Pd 4d": 0.23}}, "ground_state": {"method": "r²SCAN", "program": "our DFT code", "energy_above_hull_meV_per_atom": 34, "magnetic_order": "antiferromagnetic"}, "notes_on_the_results": {"notes": ["Within 1.5 eV of the Fermi level the density of states, per eV and atom and averaged over about 0.1 eV, is highest (1.79) at −0.95 eV. Within 1.5 eV of the Fermi level it is lowest (0.57) at −0.05 eV.", "The remaining notes are on the crystal's structure and ground state.", "In its magnetic order, a distortion strains the crystal by up to 0.3%, which is averaged out in the structure that is given."]}, "run_times": {"this_property": ["Our DFT code, r²SCAN single point with density of states (12 atoms, 320 k-points, 1,800-point k-mesh for the density of states, spin-polarised): 1.8 min on 16 vCPUs (AMD EPYC)."]}}